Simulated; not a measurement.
{"formula": "La2CrO6", "space_group": "C2/c", "property": "Raman spectrum", "method": {"name": "harmonic modes at Γ, from force constants, Born charges and Raman tensors by perturbation theory in r²SCAN, with Placzek's formula for a powder's areas at 532 nm and 300 K, off resonance", "program": "The DFT code, with our own scripts for the modes, their symmetries and their areas", "known_error": "In our tests on 40 insulators, half of 110 measured Raman lines were met within 1.4%, and nine in ten within 7%; the line of largest area was the one that is measured strongest in 8 of 10 crystals (whose spectra we took from memory), and no efficiency was set against a measured one."}, "notes": ["Strongest means of largest area. Widths aren't calculated, and a narrow line may stand taller.", "Only a few kinds of bond are examined in naming a mode's motion, so it may also stretch others.", "The remaining notes are on the crystal's structure and ground state.", "The gap in r²SCAN is typically 20 to 30% too narrow, by our tests."], "caution": "Some of these results are doubtful; see the notes after them.", "structure": {"cell": {"a": 14.443, "b": 4.403, "c": 8.447, "beta": 107.29}, "sites": [["La", "8f", 0.1697, 0.0077, 0.0847], ["Cr", "4e", 0, 0.4581, 0.25], ["O", "8f", 0.0013, 0.2368, 0.4074], ["O", "8f", 0.0978, 0.3329, 0.7976], ["O", "8f", 0.2437, 0.4791, 0.622]], "relaxed_in": "r²SCAN", "starting_structure": "a measured one from the Crystallography Open Database"}, "values": {"lines_allowed_by_symmetry": 27, "strongest_line_cm-1": 922, "strongest_line_percent_of_area": 39, "strongest_line_efficiency_1e-9_per_cm_per_sr": 1500, "total_efficiency_1e-9_per_cm_per_sr": 3800, "lines": [{"frequency_cm-1": 79, "symmetry": "Bg", "area_percent_of_strongest": "<1", "kinetic_energy_and_motion": "La 70%, O 23%"}, {"frequency_cm-1": 104, "symmetry": "Ag", "area_percent_of_strongest": "<1", "kinetic_energy_and_motion": "La 95%"}, {"frequency_cm-1": 112, "symmetry": "Bg", "area_percent_of_strongest": "<1", "kinetic_energy_and_motion": "O 67%, Cr 20%"}, {"frequency_cm-1": 124, "symmetry": "Ag", "area_percent_of_strongest": 1, "kinetic_energy_and_motion": "La 99%"}, {"frequency_cm-1": 126, "symmetry": "Bg", "area_percent_of_strongest": "<1", "kinetic_energy_and_motion": "La 83%"}, {"frequency_cm-1": 139, "symmetry": "Bg", "area_percent_of_strongest": "<1", "kinetic_energy_and_motion": "O 53%, La 29%, Cr 18%"}, {"frequency_cm-1": 141, "symmetry": "Ag", "area_percent_of_strongest": 9, "kinetic_energy_and_motion": "O 56%, Cr 39%; shifts CrO₄ groups"}, {"frequency_cm-1": 152, "symmetry": "Bg", "area_percent_of_strongest": "<1", "kinetic_energy_and_motion": "O 47%, Cr 38%; shifts CrO₄ groups"}, {"frequency_cm-1": 163, "symmetry": "Ag", "area_percent_of_strongest": "<1", "kinetic_energy_and_motion": "O 96%; turns CrO₄ groups"}, {"frequency_cm-1": 174, "symmetry": "Bg", "area_percent_of_strongest": "<1", "kinetic_energy_and_motion": "La 84%"}, {"frequency_cm-1": 184, "symmetry": "Ag", "area_percent_of_strongest": 32, "kinetic_energy_and_motion": "La 94%"}, {"frequency_cm-1": 201, "symmetry": "Bg", "area_percent_of_strongest": 1, "kinetic_energy_and_motion": "O 99%; turns CrO₄ groups"}, {"frequency_cm-1": 275, "symmetry": "Ag", "area_percent_of_strongest": 5, "kinetic_energy_and_motion": "O 99%; stretches La–O"}, {"frequency_cm-1": 307, "symmetry": "Bg", "area_percent_of_strongest": "<1", "kinetic_energy_and_motion": "O 95%; stretches La–O"}, {"frequency_cm-1": 344, "symmetry": "Ag", "area_percent_of_strongest": 9, "kinetic_energy_and_motion": "O 99%; stretches La–O"}, {"frequency_cm-1": 368, "symmetry": "Ag", "area_percent_of_strongest": 13, "kinetic_energy_and_motion": "O 89%; bends CrO₄ groups"}, {"frequency_cm-1": 368, "symmetry": "Bg", "area_percent_of_strongest": 9, "kinetic_energy_and_motion": "O 99%; stretches La–O"}, {"frequency_cm-1": 374, "symmetry": "Ag", "area_percent_of_strongest": 30, "kinetic_energy_and_motion": "O 100%; bends CrO₄ groups"}, {"frequency_cm-1": 381, "symmetry": "Ag", "area_percent_of_strongest": "<1", "kinetic_energy_and_motion": "O 100%; stretches La–O"}, {"frequency_cm-1": 396, "symmetry": "Bg", "area_percent_of_strongest": 5, "kinetic_energy_and_motion": "O 81%, Cr 19%; bends CrO₄ groups"}, {"frequency_cm-1": 405, "symmetry": "Bg", "area_percent_of_strongest": 4, "kinetic_energy_and_motion": "O 79%, Cr 21%; bends CrO₄ groups"}, {"frequency_cm-1": 408, "symmetry": "Ag", "area_percent_of_strongest": 3, "kinetic_energy_and_motion": "O 85%; bends CrO₄ groups"}, {"frequency_cm-1": 447, "symmetry": "Bg", "area_percent_of_strongest": "<1", "kinetic_energy_and_motion": "O 98%; stretches La–O"}, {"frequency_cm-1": 907, "symmetry": "Ag", "area_percent_of_strongest": 16, "kinetic_energy_and_motion": "O 77%, Cr 23%; stretches Cr–O"}, {"frequency_cm-1": 922, "symmetry": "Ag", "area_percent_of_strongest": 100, "kinetic_energy_and_motion": "O 92%; stretches Cr–O"}, {"frequency_cm-1": 942, "symmetry": "Bg", "area_percent_of_strongest": 9, "kinetic_energy_and_motion": "O 66%, Cr 34%; stretches Cr–O antisymmetrically"}, {"frequency_cm-1": 959, "symmetry": "Bg", "area_percent_of_strongest": 6, "kinetic_energy_and_motion": "O 68%, Cr 32%; stretches Cr–O antisymmetrically"}], "optical_modes_by_where_symmetry_allows_them": {"Raman": "13Ag + 14Bg", "infrared": "12Au + 12Bu"}, "mean_electronic_permittivity": 4.56}, "ground_state": {"method": "r²SCAN", "program": "dft", "energy_above_hull_meV_per_atom": 0, "magnetic_order": "none"}, "notes_on_the_results": {"notes": ["In the vibration at 922 cm⁻¹, with the largest move of an atom taken as 0.1 Å, the first-order changes of length include +0.02 to +0.11 Å for Cr–O (1.63 to 1.64 Å long) and −0.06 to 0.00 Å for La–O (2.37 to 2.77 Å long, and changing most at 2.77).", "For the three strongest lines, the sites with at least 15% of the kinetic energy are: O2 (82%) in the Ag line at 922 cm⁻¹; La (94%) in the Ag line at 184 cm⁻¹; O1 (41%), O2 (35%) and O3 (23%) in the Ag line at 374 cm⁻¹. An element's sites are numbered in the structure's order.", "With a least direct gap of only 2.26 eV in r²SCAN, the Raman strengths are rough, and in our test a gap of 1.2 eV gave ZnO the wrong strongest line. They grow fast as a gap narrows, so any error in the gap shows in them, and a laser of 2.33 eV that is near the real gap, or above it, gives other strengths, by resonance.", "A separate calculation of its harmonic spectrum, by frozen waves, found no imaginary mode at its own wavevectors."]}, "run_times": {"this_property": ["r²SCAN DFPT Γ-point phonons, permittivity and Born charges with their ground state (18 atoms, 72 k-points, further k-points of its own for the field's response): 41 s on 16 vCPUs (AMD EPYC).", "r²SCAN DFPT Raman tensors and χ⁽²⁾ with their ground state (18 atoms, 75 k-points, further k-points of its own for the field's response): 3.6 min on 16 vCPUs (Intel Xeon).", "Together these used 69 vCPU-minutes."]}}